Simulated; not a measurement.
{"formula": "CoTeSe2", "space_group": "P2_1/m", "property": "band gap", "method": {"name": "HSE06, without phonons or spin–orbit coupling, but for the values that name the coupling", "program": "dft", "known_error": "In our tests HSE06 closed several narrow gaps, of up to 0.3 eV, and an optical one of 0.75 eV. A zero can also be false where the real crystal has a lower symmetry."}, "notes": ["The calculation keeps the crystal's symmetry, so it could miss a gap that needs orbitals or charges to order, or atoms to pair."], "structure": {"cell": {"a": 5.817, "b": 3.625, "c": 8.685, "beta": 97.08}, "sites": [["Co", "2e", 0.238, 0.25, 0.0088], ["Te", "2e", 0.3583, 0.25, 0.564], ["Se", "2e", 0.6217, 0.25, 0.1324], ["Se", "2e", 0.8854, 0.25, 0.8454]], "relaxed_in": "r²SCAN+rVV10", "starting_structure": "a calculated one from the Alexandria database"}, "values": {"band_gap_eV": 0.0, "band_gap_with_spin_orbit_eV": 0.0}, "ground_state": {"method": "r²SCAN+rVV10", "program": "dft", "energy_above_hull_meV_per_atom": 125, "band_gap_eV": 0.0, "band_gap_with_spin_orbit_eV": 0.0, "magnetic_order": "none"}, "notes_on_the_results": {"notes": ["When HSE06 is made self-consistent with spin–orbit coupling, there is still no gap.", "The remaining notes are on the crystal's structure and ground state.", "The crystal's relaxation began in space group P-1 with 8 atoms in the primitive cell, and ended within 0.03 Å of the higher symmetry of space group P2_1/m."]}, "run_times": {"this_property": ["HSE06 single point with band energies (8 atoms, 96 k-points, bands at 9 k-points): 28 s on 16 vCPUs (AMD EPYC).", "HSE06 single point (8 atoms, 96 k-points): 27 s on 16 vCPUs (AMD EPYC).", "r²SCAN+SOC single point with band energies (8 atoms, 160 k-points, with a search for the band edges over many further k-points): 25 s on 16 vCPUs (AMD EPYC).", "HSE06+SOC single point with band energies (8 atoms, 96 k-points, bands at 3 k-points): 2.9 min on 32 vCPUs (AMD EPYC).", "r²SCAN single point (8 atoms, 48 k-points): 7 s on 4 vCPUs (Intel Xeon).", "r²SCAN single point (8 atoms, 504 k-points): 18 s on 16 vCPUs (AMD EPYC).", "r²SCAN single point with band energies (8 atoms, 252 k-points, bands at 643 k-points): 20 s on 16 vCPUs (AMD EPYC).", "Together these used 2.1 vCPU-hours."]}}